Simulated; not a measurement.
{"formula": "ScSeBr", "space_group": "Pmmn", "property": "one free layer's structure and bands, and the energy to peel it off the crystal", "method": {"name": "r²SCAN+rVV10, with HSE06 for the gap that is marked so", "program": "dft", "known_error": "In our tests its exfoliation energies lay within the wide scatter of measurements for three crystals and 35% under the one measurement for a fourth, the gaps of 11 monolayers were on average a fifth narrower than tunnelling spectra give on a substrate (which itself narrows them), and the ionisation energies of three dichalcogenides were within 0.15 eV of the usual values on a substrate, so that with the narrow gaps their affinities came out 0.4 to 0.6 eV too large, while wide-gap BN's ionisation energy was 1.5 eV too small. Those tests were all without HSE06."}, "notes": ["Here k is in the reciprocal vectors of the layer's cell.", "The layer's values leave out spin–orbit coupling.", "The shortest contact between the crystal's layers is Br–Br.", "The layer was relaxed with about 14 Å of vacuum between its images, keeping its symmetry, and wasn't tested for distortions or unstable vibrations. Its cell is converged to about 0.3% by its stress, with any steps made between relaxations in fixed cells.", "The space group and the ground state are the bulk crystal's, as are the sizes of the errors in the later notes, though their warnings about the method hold for the layer too.", "The remaining notes are on the crystal's structure and ground state.", "The gap in r²SCAN+rVV10 is typically 20 to 30% too narrow, by our tests."], "caution": "Some of these results are doubtful; see the notes after them.", "structure": {"free_layer": {"layer_group_in_its_standard_setting": "pmmn", "cell": {"a": 3.815, "b": 5.348, "gamma": 90.0}, "columns": ["element", "x", "y", "height_Å"], "atoms": [["Sc", 0.75, 0.75, -1.061], ["Sc", 0.25, 0.25, 1.061], ["Se", 0.75, 0.25, -0.842], ["Se", 0.25, 0.75, 0.842], ["Br", 0.25, 0.75, -2.911], ["Br", 0.75, 0.25, 2.911]], "relaxed_in": "r²SCAN+rVV10"}, "bulk_crystal": {"origin_choice": 2, "cell": {"a": 3.82, "b": 5.36, "c": 7.816}, "sites": [["Sc", "2a", 0.25, 0.25, 0.1339], ["Se", "2b", 0.25, 0.75, 0.1093], ["Br", "2b", 0.25, 0.75, 0.6301]], "relaxed_in": "r²SCAN+rVV10", "starting_structure": "a calculated one, made by putting other elements into a structure from the Materials Project or the Crystallography Open Database and relaxing it with the learned potential PET-OMat"}}, "values": {"exfoliation_energy_meV_per_Å2": 14.5, "exfoliation_energy_meV_per_atom": 49, "layer_band_gap_eV": 1.9, "layer_gap_is_direct": null, "layer_least_direct_gap_eV": 1.94, "layer_least_direct_gap_at": "Γ", "layer_band_gap_hse06_eV": 2.5, "layer_ionisation_energy_eV": 6.41, "layer_electron_affinity_eV": 4.52, "layer_magnetic_order": "none", "layer_thickness_between_outermost_nuclei_Å": 5.82, "layer_strain_when_freed_percent": {"least": -0.2, "greatest": -0.1}, "layer_spacing_in_the_crystal_Å": 7.82, "shortest_contact_between_layers_Å": 3.87}, "ground_state": {"method": "r²SCAN+rVV10", "program": "dft", "energy_above_hull_meV_per_atom": 2, "magnetic_order": "none"}, "notes_on_the_results": {"notes": ["The layer's gap comes out indirect, with its valence top at Γ and its conduction bottom at a point near k = (0.5, 0.07), but by under 0.1 eV, too little for the method to settle.", "In HSE06, by the DFT code, at the same positions and without spin–orbit coupling, the layer's gap is 2.50 eV, direct or nearly so. The crystal's gap in HSE06 is 2.37 eV."]}, "run_times": {"this_property": ["r²SCAN+rVV10 single point, 5 runs (6 atoms): from 5 s to 8 s (both of those: 120 k-points) on 4 vCPUs (AMD EPYC), summing to 32 s.", "r²SCAN+rVV10 relaxation in a fixed cell, 4 runs (6 atoms, 30 k-points, cell with vacuum): from 9 s to 15 s (both of those: 4 steps) on 4 vCPUs (AMD EPYC), summing to 49 s.", "r²SCAN+rVV10 single point with band energies, 3 runs (6 atoms, 30 k-points, cell with vacuum): from 9 s (bands at 20 k-points) to 13 s (bands at 50 k-points) on 4 vCPUs (AMD EPYC), summing to 33 s.", "HSE06 single point with band energies (6 atoms, 30 k-points, bands at 3 k-points): 15 s on 16 vCPUs (AMD EPYC).", "HSE06 single point (6 atoms, 72 k-points): 14 s on 16 vCPUs (AMD EPYC).", "Together these used 15 vCPU-minutes."]}}